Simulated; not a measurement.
{"formula": "HfTiZnAl", "space_group": "P4mm", "property": "optical response and colour of a metal", "method": {"name": "r²SCAN", "program": "dft", "known_error": "In our tests on 21 metals, its reflectance near 633 nm missed the measured one by 4 percentage points in the median, but by 19 to 28 in copper, TiN and AuAl₂, and in an earlier test by 38 in VN."}, "notes": ["The spectrum is that of independent particles, without local fields or spin–orbit coupling. The free electrons' damping isn't calculated, but taken as 0.1 eV. The transitions between bands are smeared by 0.1 eV, and their lifetimes, which would smooth peaks and dips, are left out.", "A reflectance is a flat surface's at normal incidence, and the colour is that of its mirror reflection in daylight. They and ε are means over polarisations. The film is free-standing and has that mean ε, and the sunlight is AM1.5G. The sphere is far smaller than the wavelength, and a value for a range is a mean over photon energy.", "These are the figures of the magnetic order that is given, and can change much with that order. The plasma energy and colour can be far off if the moments are false.", "The lowest plasmon is taken as the first energy at which ε₁ rises through zero with an ε₂ under 2, or under 5 if that zero is sharp. The strongest peak of energy loss can lie far higher. Over 8 eV ε₁ often grazes zero, so the plasmon can be many eV wide, and another zero could have counted. Its energy hasn't been tested against measurement.", "The remaining notes are on the crystal's structure and ground state.", "r²SCAN can give a metal moments that are too large, or that the real one lacks, and can choose the wrong order."], "caution": "The crystal's structure or ground state is in some doubt; see the notes after the results.", "structure": {"cell": {"a": 2.929, "c": 7.931}, "sites": [["Hf", "1a", 0, 0, 0], ["Ti", "1a", 0, 0, 0.4914], ["Zn", "1b", 0.5, 0.5, 0.2555], ["Al", "1b", 0.5, 0.5, 0.7375]], "relaxed_in": "r²SCAN", "starting_structure": "a calculated one from the Alexandria database"}, "values": {"unscreened_plasma_energy_of_free_electrons_eV": 3.9, "least_unscreened_plasma_energy_over_polarisations_eV": 2.89, "polarisation_of_plasmon_and_onset": "across c", "lowest_plasmon_eV": 16.36, "interband_onset_eV": null, "reflectance_percent": {"450 nm": 51, "550 nm": 54, "633 nm": 53, "650 nm": 53}, "permittivity_at_633_nm": {"ε1": -0.07, "ε2": 19}, "interband_ε2": {"0.5 eV": 66, "0.75 eV": 62, "1 eV": 37, "1.25 eV": 26, "1.5 eV": 22, "2 eV": 19, "3 eV": 13, "5 eV": 8.5}, "plasmonic_quality_−ε1/ε2_at_633_nm": 0.0, "colour_CIELAB": {"L*": 78, "a*": -1, "b*": 2, "C*": 2}, "sunlight_absorbed_by_an_opaque_piece_percent": 41, "daylight_through_a_10_nm_film_percent": 24, "width_of_hyperbolic_range_eV": 0.0, "absorption_of_a_small_sphere_in_water_um2_per_um3": {"400 to 700 nm": 16, "700 to 1350 nm": 5.6}, "mean_interband_ε2_from_800_to_2500_nm": 41}, "ground_state": {"method": "r²SCAN", "program": "dft", "energy_above_hull_meV_per_atom": 78, "magnetic_order": "ferromagnetic", "kind_of_order_is_decided_in_this_method": false}, "notes_on_the_results": {"notes": ["The free electrons' plasma energy is 3.90 eV (4.3 across c and 2.9 along c). The plasmon is given for light polarised across c, where the crystal conducts best. That polarisation's ε₁ first rises through zero at 1.94 eV, but with an ε₂ of 19 that is too damped to count as a plasmon. The lowest zero that is sharp, or has little loss, is the plasmon at 16.36 eV.", "For light polarised across c, the ε₂ of the transitions between bands is already over 1 at 0.3 eV, the lowest energy that is looked at, so no onset is given. A clear window, in which it stays under 1 just above the plasmon, is looked for only where the plasmon lies under 5 eV.", "At 633 nm, by axis, ε is 0.13 + 19i across c and −0.47 + 20i along c.", "The absorption of a small sphere of it in water has no strong, clear peak between 0.5 and 5 eV, but rises to 52 μm² per μm³ by 5 eV. The sphere's plasmon needs ε₁ near −3.5 and a small ε₂.", "From 5.63 eV to 6.70 eV, ε₁ is negative for one polarisation and positive for another, and that is the widest of several such stretches. But to count as hyperbolic it has to be larger in size than ε₂ in both, and no such range is 0.05 eV wide. Within that stretch it comes nearest at 6.44 eV, where ε is −3.5 + 9.4i across c and 2.6 + 7.4i along c.", "The remaining notes are on the crystal's structure and ground state.", "The magnetic order is undecided, since the lowest states are too close to rank with confidence."]}, "run_times": {"this_property": ["r²SCAN single point with independent-particle optics (4 atoms, 3,072 k-points, 1,536-point k-mesh for the optics, 59 bands, k·p interpolation between the k-points, spin-polarised): 2.2 min on 4 vCPUs (AMD EPYC)."]}}